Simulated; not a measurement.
{"formula": "Sn6SiO8", "space_group": "F-43m", "property": "surface energy and band edges", "of": {"face": "(1 0 0)", "termination": "half a plane of Sn, with 2 O at 1.07 Å beneath it as cut"}, "method": {"name": "r²SCAN on a slab, with HSE06 for the band edges that are marked so", "program": "dft", "known_error": "In our tests on ten faces, ionisation energies were on average 0.4 eV off in HSE06 and 0.8 in r²SCAN, and up to 1.1 and 1.7 too low (MgO), and seven faces' affinities 0.3 and 0.4 eV off on average, and up to 0.9 and 1.2; the surface energy is untested."}, "notes": ["The band edges are the crystal's own, and leave out the face's states in the gap.", "The cut leaves half of one plane on each side, and a face that ends in a whole plane can have very different values.", "The cut breaks 14.9 Sn–O (2.08 to 2.47 Å) bonds per nm², for the two new faces together.", "The slab is bare and stoichiometric. A learned potential (PET-OMat) chose its cut and starting positions, from which r²SCAN relaxed it, with its middle held. A reconstruction may have been missed.", "The values leave out spin–orbit coupling.", "The remaining notes are on the crystal's structure and ground state.", "The gap in r²SCAN is typically 20 to 30% too narrow, by our tests."], "caution": "The crystal's structure or ground state is in some doubt; see the notes after the results.", "values": {"surface_energy_J_per_m2": 0.73, "ionisation_energy_eV": 4.48, "electron_affinity_eV": 2.73, "ionisation_energy_hse06_eV": 4.65, "electron_affinity_hse06_eV": 2.45, "gap_at_face_eV": 1.6, "empty_surface_states_below_conduction_bottom_eV": 0.15, "tensile_surface_stress_averaged_over_directions_N_per_m": 0.1, "outer_atoms_move_out_from_slab_middle_A": {"Sn": -0.15}}, "structure": {"cell": {"a": 10.358}, "sites": [["Sn", "24f", 0.2411, 0, 0], ["Si", "4c", 0.25, 0.25, 0.25], ["O", "16e", 0.1579, 0.1579, 0.1579], ["O", "16e", 0.8964, 0.8964, 0.8964]], "relaxed_in": "r²SCAN", "starting_structure": "a calculated one from the Open Quantum Materials Database", "slab": {"atoms": 45, "thickness_A": 15.5, "surface_cell": {"a": 7.32, "b": 7.32, "gamma": 90.0}}}, "ground_state": {"method": "r²SCAN", "program": "dft", "energy_above_hull_meV_per_atom": 54, "magnetic_order": "none"}, "notes_on_the_results": {"notes": ["Another cut of this face gives 0.72 J/m², as the mean of its two sides.", "The remaining notes are on the crystal's structure and ground state.", "Another structure of this formula, a measured one (COD 9010609) in space group P6_3mc, lies 9 meV per atom below the crystal."]}, "run_times": {"this_property": ["The learned potential PET-OMat, first guess at the structure, which DFT may not use (15 atoms): 9 s on 4 vCPUs (AMD EPYC).", "The learned potential PET-OMat, screening and relaxations of candidate slabs, 5 runs (at most 128 atoms): from 2.0 min (1 face) to 6.1 min (7 faces) on 16 vCPUs, summing to 17 min.", "r²SCAN relaxation in a fixed cell, 8 runs (cell with vacuum): from 11 s (30 atoms, 9 k-points, 6 steps) to 4.2 min (120 atoms, 4 k-points, 14 steps) on 16 vCPUs (AMD EPYC), summing to 9.2 min.", "r²SCAN single point, 16 runs: from 10 s (15 atoms, 45 k-points) to 2.5 min (15 atoms, 704 k-points) on 4 vCPUs (AMD EPYC), summing to 10 min.", "r²SCAN single point, 15 runs: from 12 s (15 atoms, 99 k-points) to 9.4 min (120 atoms, 32 k-points, cell with vacuum) on 16 vCPUs (AMD EPYC), summing to 38 min.", "r²SCAN single point with band energies, 4 runs (cell with vacuum): from 19 s (45 atoms, 9 k-points, bands at 11 k-points) to 3.8 min (120 atoms, 4 k-points, bands at 14 k-points) on 16 vCPUs, summing to 6.4 min.", "r²SCAN single point with band energies, 2 runs (15 atoms, bands at 1 k-point): 9 s (3×3×3 k-mesh) and 10 s (4×4×4 k-mesh) on 4 vCPUs (AMD EPYC).", "HSE06 single point (15 atoms, 4×4×4 k-mesh): 21 s on 16 vCPUs (AMD EPYC).", "HSE06 single point, 3 runs (cell with vacuum): from 3.0 min (30 atoms, 4 k-points) to 13 min (45 atoms, 4 k-points) on 16 vCPUs (AMD EPYC), summing to 23 min.", "Together these used 26 vCPU-hours.", "These runs were for 7 cuts of its faces together."]}}